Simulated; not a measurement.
{"formula": "Cd3GeBr8", "space_group": "R-3m", "property": "refractive index and optical absorption", "method": {"name": "r²SCAN+rVV10 by independent particles, moved to HSE06's gap, without excitons, local fields, phonons or spin–orbit coupling", "program": "dft", "known_error": "In our tests on 54 crystals with direct gaps over 1.2 eV, it missed the refractive index measured below the gap by 3% on average, while Abbe numbers were about a quarter too high, and absorption near the edge was often only half the measured."}, "notes": ["Local fields would lower the index and the absorption most for light polarised perpendicular to its layers. In our tests on four layered semiconductors, that index less the one within the layers was 0.2 to 0.6 too high, so a large birefringence may be half the real one, and a small one many times too small or of the wrong sign.", "The onsets share the error of HSE06's gap. In our tests on 31 oxides and halides of Zn, Cd, Ga, In, Ge, Sn or Sb, HSE06's gap was nearly always narrower than the measured one, by 0.55 eV on average.", "The remaining notes are on the crystal's structure and ground state.", "The gap of a halide in r²SCAN+rVV10 is typically 25 to 35% too narrow, by our tests."], "structure": {"cell": {"a": 7.976, "c": 18.921}, "sites": [["Cd", "9d", 0.5, 0, 0.5], ["Ge", "3b", 0, 0, 0.5], ["Br", "6c", 0, 0, 0.2492], ["Br", "18h", 0.1651, 0.8349, 0.0831]], "relaxed_in": "r²SCAN+rVV10", "starting_structure": "a calculated one from the Alexandria database"}, "values": {"refractive_index_at_long_wavelengths": 2.1, "electronic_permittivity": 4.42, "refractive_index_at_589_nm": 2.18, "refractive_index_at_589_nm_by_polarisation": {"across c": 2.2, "along c": 2.15}, "birefringence_at_long_wavelengths": 0.047, "birefringence_at_589_nm": 0.053, "abbe_number": 19, "onset_of_direct_absorption_at_1_per_μm_eV": 4.14, "onset_above_band_gap_eV": 0.99, "onset_of_direct_absorption_at_10_per_μm_eV": 4.22, "direct_absorption_at_589_nm_per_μm": 0, "efficiency_of_an_ideal_solar_cell_0.5_μm_thick_by_direct_absorption_percent": 0.0}, "ground_state": {"method": "r²SCAN+rVV10", "program": "dft", "energy_above_hull_meV_per_atom": 8, "magnetic_order": "none"}, "notes_on_the_results": {"notes": ["Every transition is moved up by 0.59 eV, which makes the least direct gap 4.11 eV, as in HSE06. The band gap in HSE06 is 3.15 eV, and without phonons nothing is absorbed between the two.", "The transition across r²SCAN+rVV10's least direct gap, at Γ, is forbidden or nearly so: its Kane energy 2|p|²/m is under 0.01 eV. The first transition at that point whose mean Kane energy is 1 eV or more lies 0.20 eV higher.", "The polarisations' onsets lie close together: their spread, from where one reaches 1 per μm to where all do, is 0.03 eV.", "Up to 11 eV, the mean ε₂, smoothed by 0.1 eV, has peaks of 5.4 at 5.1 eV, 8.1 at 6.2 eV, 4.9 at 8.1 eV and 5.1 at 10.1 eV.", "Sunlight (AM1.5G) offers 1.2 mA/cm² above the band gap of 3.15 eV, of which a film 500 nm thick on a mirror, with no reflection at its front, absorbs 0.0 by direct transitions. With only the radiative loss of a perfect absorber with that gap, a film's efficiency would be 0.0%. With so indirect a gap a real film also absorbs with a phonon's help, as silicon does, and could be far more efficient.", "The remaining notes are on the crystal's structure and ground state.", "The crystal's relaxation began in space group C2/m with 12 atoms in the primitive cell, and ended within 0.03 Å of the higher symmetry of space group R-3m."]}, "run_times": {"this_property": ["HSE06 single point with band energies (12 atoms, 3×3×3 k-mesh, bands at 8 k-points): 15 s on 16 vCPUs (AMD EPYC).", "r²SCAN+rVV10 single point with independent-particle optics (12 atoms, 48 k-points, 127 bands, k·p interpolation between the k-points): 74 s on 4 vCPUs (Intel Xeon).", "r²SCAN+rVV10 single point with independent-particle optics (12 atoms, 48 k-points, 1 k-point for the optics, 31 empty bands): 34 s on 4 vCPUs (Intel Xeon).", "Together these used 11 vCPU-minutes."]}}